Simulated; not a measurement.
{"formula": "Mn7Ti(PO4)12", "space_group": "P1", "property": "relaxed structure and formation energy", "method": {"name": "r²SCAN+U (U = 1.7 eV on Mn and 1.4 eV on Ti)", "program": "dft", "known_error": "On oxides and halides with a U in our tests, it missed measured formation enthalpies by 0.03 eV per atom and volumes by 1% on average. Its competing phases and elements may have used any of our builds. Put on one zero, their energies agreed within 0.13 meV per atom in nine of ten, but about one magnetic run in fifty ended in another state."}, "notes": ["The hull is built from a list of measured and predicted phases of these elements, in the same method. Most of those were relaxed by a learned potential and then loosely by DFT, which in a few left the potential's cell as it was.", "The energies of the metals with a U, and of O₂, F₂ and Cl₂, each have a shift that is fitted to measured formation enthalpies.", "The states at the Fermi level are averaged over about 0.1 eV.", "A label such as Mn1 counts that element's sites, in the structure's order.", "The formation energy is relative to Mn's fitted energy, Ti's fitted energy, black P (measured enthalpies usually start from red P or else from white P, which lies higher) and O₂'s fitted energy.", "r²SCAN+U can choose the wrong magnetic order, or give one to a crystal that really has none."], "caution": "Some of these results are doubtful; see the notes after them.", "values": {"formation_energy_eV_per_atom": -2.139, "energy_above_hull_meV_per_atom": 85, "band_gap_eV": 0.0, "states_at_fermi_level_per_eV_per_atom": 0.27, "unenhanced_sommerfeld_coefficient_mJ_per_K2_per_mol_of_atoms": 0.62, "density_g_per_cm3": 3.33, "volume_Å3_per_atom": 11.52, "magnetic_order": "ferrimagnetic", "kind_of_order_is_decided_in_this_method": false, "net_moment_μB_per_formula_unit": 1.0, "dimensions_of_bonding": 3, "is_polar": true, "nearest_neighbours_Å": {"P–O": 1.52, "Mn–O": 1.84, "Ti–O": 1.88}, "neighbours": {"Mn1, Mn3, Mn4, Mn5, Mn6 and Mn7": "6 O at 1.84 to 1.93 Å [MnO₆ octahedron, angles 85 to 97°]", "Mn2": "6 O at 1.87 to 1.92 Å [MnO₆ octahedron, angles 84 to 97°]", "Ti": "6 O at 1.88 to 2.02 Å [TiO₆ octahedron, angles 81 to 100°]", "P1, P2, P3, P4, P5, P6, P7, P8, P9, P10, P11 and P12": "4 O at 1.52 to 1.55 Å", "O1, O2, O3, O4, O5, O6, O7, O8, O9, O10, O12, O13, O14, O16, O17, O18, O19, O21, O23, O24, O25, O26, O28, O29, O30, O32, O33, O34, O35, O36, O37, O38, O39, O40, O41, O42, O43, O44, O45, O46, O47 and O48": "1 P at 1.52 to 1.55 Å and 1 Mn at 1.84 to 1.93 Å (P–O–Mn 132 to 165°)", "O11, O15, O20, O22, O27 and O31": "1 P at 1.53 to 1.54 Å and 1 Ti at 1.88 to 2.02 Å (P–O–Ti 136 to 159°)"}, "lowest_mixture_of_other_formulas": [{"formula": "MnP2O7", "space_group": "P-1", "share_of_atoms": 0.441, "formation_energy_eV_per_atom": -2.249, "structure_is_from": "the Materials Project"}, {"formula": "MnPO4", "space_group": "P2_1/c", "share_of_atoms": 0.353, "formation_energy_eV_per_atom": -2.34, "structure_is_by_analogy": true}, {"formula": "TiP2O7", "space_group": "P2_1/c", "share_of_atoms": 0.147, "formation_energy_eV_per_atom": -2.761, "structure_is_by_analogy": true}, {"formula": "O2", "share_of_atoms": 0.059}], "energy_above_that_mixture_meV_per_atom": 85}, "structure": {"cell": {"a": 8.388, "b": 8.152, "c": 11.459, "alpha": 91.01, "beta": 90.05, "gamma": 90.09}, "sites": [["Mn", "1a", 0, 0, 0], ["Mn", "1a", 0.0053, 0.5077, 0.2659], ["Mn", "1a", 0.4449, 0.5048, 0.4997], ["Mn", "1a", 0.5022, 0.007, 0.2626], ["Mn", "1a", 0.5078, 0.4976, 0.0026], ["Mn", "1a", 0.9462, 0.0033, 0.4958], ["Mn", "1a", 0.9445, 0.5046, 0.7671], ["Ti", "1a", 0.4519, 0.0052, 0.7587], ["P", "1a", 0.0816, 0.8619, 0.7296], ["P", "1a", 0.09, 0.3633, 0.5279], ["P", "1a", 0.2235, 0.2953, 0.8762], ["P", "1a", 0.2271, 0.7903, 0.375], ["P", "1a", 0.3558, 0.8575, 0.0292], ["P", "1a", 0.3558, 0.36, 0.2349], ["P", "1a", 0.5975, 0.1536, 0.5232], ["P", "1a", 0.5903, 0.6344, 0.7399], ["P", "1a", 0.7232, 0.7202, 0.3895], ["P", "1a", 0.7288, 0.2235, 0.8946], ["P", "1a", 0.8613, 0.144, 0.2353], ["P", "1a", 0.8549, 0.6493, 0.0312], ["O", "1a", 0.046, 0.8911, 0.859], ["O", "1a", 0.0323, 0.4695, 0.4264], ["O", "1a", 0.0457, 0.6831, 0.6978], ["O", "1a", 0.0964, 0.1808, 0.4903], ["O", "1a", 0.1052, 0.1807, 0.9351], ["O", "1a", 0.1497, 0.6868, 0.2756], ["O", "1a", 0.1435, 0.4485, 0.8309], ["O", "1a", 0.1033, 0.8458, 0.4661], ["O", "1a", 0.1749, 0.3758, 0.215], ["O", "1a", 0.1896, 0.9131, 0.0667], ["O", "1a", 0.2603, 0.8911, 0.7096], ["O", "1a", 0.2552, 0.4229, 0.5659], ["O", "1a", 0.3475, 0.3419, 0.9685], ["O", "1a", 0.304, 0.9414, 0.3219], ["O", "1a", 0.2988, 0.1943, 0.7759], ["O", "1a", 0.3494, 0.6933, 0.4432], ["O", "1a", 0.3974, 0.1834, 0.197], ["O", "1a", 0.3551, 0.6741, -0.0061], ["O", "1a", 0.3936, 0.3918, 0.3627], ["O", "1a", 0.4052, 0.9558, 0.9229], ["O", "1a", 0.4721, 0.6207, 0.639], ["O", "1a", 0.5145, 0.0284, 0.6009], ["O", "1a", 0.4743, 0.8827, 0.1283], ["O", "1a", 0.4558, 0.4791, 0.1619], ["O", "1a", 0.5354, 0.5277, 0.8411], ["O", "1a", 0.5506, 0.1254, 0.3967], ["O", "1a", 0.5918, 0.8166, 0.7776], ["O", "1a", 0.5482, 0.3252, 0.5645], ["O", "1a", 0.6024, 0.824, 0.3246], ["O", "1a", 0.6559, 0.3234, 0.997], ["O", "1a", 0.6019, 0.1641, 0.8076], ["O", "1a", 0.6438, 0.5706, 0.4425], ["O", "1a", 0.6948, 0.0888, 0.1971], ["O", "1a", 0.6737, 0.6357, 0.0503], ["O", "1a", 0.7801, 0.1465, 0.5331], ["O", "1a", 0.7545, 0.5788, 0.6977], ["O", "1a", 0.8454, 0.6623, 0.299], ["O", "1a", 0.8036, 0.0683, 0.9444], ["O", "1a", 0.7986, 0.8249, 0.4892], ["O", "1a", 0.8528, 0.3187, 0.8273], ["O", "1a", 0.8584, 0.3269, 0.2735], ["O", "1a", 0.8967, 0.8266, 0.0685], ["O", "1a", 0.8921, 0.6226, 0.9025], ["O", "1a", 0.9204, 0.0357, 0.3343], ["O", "1a", 0.9797, 0.9789, 0.657], ["O", "1a", 0.9778, 0.3798, 0.6316], ["O", "1a", 0.9533, 0.5306, 0.1053], ["O", "1a", 0.9771, 0.1277, 0.133]], "relaxed_in": "r²SCAN+U (U = 1.7 eV on Mn and 1.4 eV on Ti)", "before_relaxation": {"source": "a calculated one from the Materials Project", "space_group": "P1", "cell": {"a": 8.487, "b": 8.5, "c": 11.825, "alpha": 90.04, "beta": 90.05, "gamma": 90.02}, "sites": [["Mn", "1a", 0, 0, 0], ["Mn", "1a", 0.0002, 0.4999, 0.264], ["Mn", "1a", 0.4313, 0.4996, 0.4993], ["Mn", "1a", 0.5004, 0.0008, 0.263], ["Mn", "1a", 0.5007, 0.5006, 0.0003], ["Mn", "1a", 0.9299, 0.0009, 0.499], ["Mn", "1a", 0.931, 0.5001, 0.7643], ["Ti", "1a", 0.431, 0.0004, 0.7589], ["P", "1a", 0.0672, 0.8566, 0.7355], ["P", "1a", 0.0742, 0.357, 0.5266], ["P", "1a", 0.2129, 0.2897, 0.8838], ["P", "1a", 0.2153, 0.7863, 0.382], ["P", "1a", 0.3559, 0.8551, 0.0283], ["P", "1a", 0.3567, 0.3571, 0.2365], ["P", "1a", 0.5751, 0.1462, 0.5221], ["P", "1a", 0.5755, 0.6382, 0.7363], ["P", "1a", 0.7154, 0.7148, 0.3814], ["P", "1a", 0.7192, 0.2164, 0.8833], ["P", "1a", 0.8569, 0.1432, 0.2362], ["P", "1a", 0.8571, 0.6437, 0.027], ["O", "1a", 0.0219, 0.9097, 0.8546], ["O", "1a", 0.0263, 0.4099, 0.4084], ["O", "1a", 0.0594, 0.6756, 0.7224], ["O", "1a", 0.0638, 0.1756, 0.5403], ["O", "1a", 0.1044, 0.1924, 0.9605], ["O", "1a", 0.1069, 0.69, 0.3046], ["O", "1a", 0.1234, 0.3994, 0.8024], ["O", "1a", 0.1237, 0.8958, 0.4629], ["O", "1a", 0.1865, 0.4014, 0.2062], ["O", "1a", 0.1858, 0.9005, 0.058], ["O", "1a", 0.2377, 0.9019, 0.7078], ["O", "1a", 0.2445, 0.401, 0.5568], ["O", "1a", 0.3061, 0.3978, 0.9646], ["O", "1a", 0.3068, 0.8962, 0.3015], ["O", "1a", 0.3185, 0.1883, 0.8083], ["O", "1a", 0.3232, 0.6896, 0.4592], ["O", "1a", 0.367, 0.1759, 0.2218], ["O", "1a", 0.3669, 0.674, 0.0429], ["O", "1a", 0.4034, 0.4101, 0.3548], ["O", "1a", 0.4031, 0.91, 0.9104], ["O", "1a", 0.454, 0.5652, 0.6542], ["O", "1a", 0.4574, 0.0735, 0.6063], ["O", "1a", 0.4771, 0.9267, 0.1113], ["O", "1a", 0.4787, 0.4291, 0.1541], ["O", "1a", 0.5277, 0.5871, 0.8551], ["O", "1a", 0.5295, 0.0926, 0.404], ["O", "1a", 0.5622, 0.8184, 0.7241], ["O", "1a", 0.5683, 0.327, 0.5355], ["O", "1a", 0.6069, 0.811, 0.3042], ["O", "1a", 0.6105, 0.3129, 0.9605], ["O", "1a", 0.6221, 0.1089, 0.805], ["O", "1a", 0.6235, 0.6066, 0.4626], ["O", "1a", 0.6874, 0.0977, 0.2048], ["O", "1a", 0.687, 0.5993, 0.0577], ["O", "1a", 0.7444, 0.1003, 0.5542], ["O", "1a", 0.7451, 0.593, 0.7063], ["O", "1a", 0.8064, 0.6045, 0.3006], ["O", "1a", 0.8082, 0.1068, 0.9651], ["O", "1a", 0.8245, 0.811, 0.4581], ["O", "1a", 0.827, 0.3116, 0.8057], ["O", "1a", 0.8664, 0.3245, 0.223], ["O", "1a", 0.8664, 0.8249, 0.0405], ["O", "1a", 0.904, 0.5909, 0.9086], ["O", "1a", 0.9048, 0.0906, 0.3544], ["O", "1a", 0.9459, 0.9292, 0.6532], ["O", "1a", 0.9533, 0.4281, 0.6099], ["O", "1a", 0.9782, 0.5712, 0.1098], ["O", "1a", 0.9789, 0.0705, 0.1543]]}}, "notes_on_the_results": {"notes": ["DFT reaches this structure both by itself and after a learned potential has taken the relaxation's first steps. No distortion of lower symmetry was looked for, except any that an order of spins or orbitals brings, so the crystal may be unstable against one.", "The crystal's relaxation moved far from the starting structure.", "Through its 6 O, each Mn shares corners with 6 P. Through its 6 O, Ti shares corners with 6 P. Through its 4 O, each P shares corners with 3 to 4 Mn and 0 to 1 Ti.", "No other structure of this formula was found to lie lower.", "The magnetic order is undecided, since the lowest states are too close to rank with confidence.", "Occupations of the d shells' natural orbitals, out of 1 for each spin, with U = 1.7 eV on Mn and 1.4 eV on Ti: Mn1, majority 0.99 × 3, 0.44, 0.41 and minority 0.31, 0.30, 0.15 × 2, 0.14; Mn2, majority 0.99 × 3, 0.45, 0.44 and minority 0.31, 0.30, 0.15, 0.13, 0.12; Mn3, majority 0.99 × 2, 0.98, 0.45, 0.43 and minority 0.30 × 2, 0.14 × 3; Mn4, majority 0.99 × 3, 0.43, 0.41 and minority 0.31, 0.30, 0.15 × 2, 0.14. Other sites are left out.", "The electrons with a U may settle in several states, and this is the lowest that a search found in this cell.", "Any gap is under 0.05 eV. Its Fermi level lies about 0.2 eV below a gap of about 1.8 eV, with 4 holes between them for every 68 atoms.", "The crystal comes out as a metal with its U, which suits insulators: a U favours moments, and an order of charges or orbitals that would open a gap can be missed."]}, "run_times": {"relaxation_and_ground_state": ["The learned potential PET-OMat, first guess at the structure, which DFT may not use (68 atoms): 47 s on 4 vCPUs (Intel Xeon).", "r²SCAN+U single point, 100 runs: from 22 s (68 atoms, 8 k-points, spin-polarised, light settings) to 29 min (136 atoms, 72 k-points, spin-polarised) on 16 vCPUs, summing to 5.7 h.", "r²SCAN+U search for the lowest filling of the orbitals, 3 runs (68 atoms, 4 k-points, spin-polarised, light settings): 66 s to 2.4 min each on 16 vCPUs, summing to 5.1 min.", "r²SCAN+U relaxation, 8 runs (spin-polarised): from 5.0 min (68 atoms, 24 k-points, 12 steps) to 17 min (136 atoms, 30 k-points, 9 steps) on 16 vCPUs, summing to 1.7 h.", "r²SCAN+U single point with band energies, 2 runs (68 atoms, 144 k-points, spin-polarised): 10 min (bands at 46 k-points) and 10 min (bands at 133 k-points) on 16 vCPUs (Intel Xeon).", "Together these used 126 vCPU-hours."]}}